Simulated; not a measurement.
{"formula": "SrMg2P2", "space_group": "P-3m1", "property": "lattice thermal conductivity", "of": {"temperature_K": 300}, "method": {"name": "the phonons' Boltzmann equation with three-phonon, four-phonon and isotope scattering, and wave-like tunnelling between branches, on forces from r²SCAN", "program": "The DFT code, phono3py 4.13 and FourPhonon 1.3, with our own scripts for the force constants", "known_error": "In our test of r²SCAN near 300 K on 44 crystals that are bonded in three dimensions, it lay typically 13% above single crystals' measured values and 50% above polycrystals', and one in ten was off by a factor of 2."}, "notes": ["The crystal is taken as perfectly ordered, and any mixing of its elements on one kind of site, as in a solid solution, would usually lower the conductivity, and greatly if their masses differ widely.", "The conductivity is a mean over directions, for the perfect lattice as it is at 0 K, whether or not that survives to this temperature.", "The force constants were fitted to the forces in 114 randomly displaced supercells, with Born charges found by perturbation theory with r²SCAN.", "The strongest bonds set the cubic forces' share, which says little of a loosely held atom.", "The carriers' medians are weighted by the heat that each mode carries, and that of the free path needn't be the product of the other two. These medians follow whichever modes still carry the heat, so more scattering can raise them.", "Branches are counted from the lowest at each wavevector.", "The phonons' mesh has 2,601 wavevectors, and a listed mode's share of the heat is that of all its equivalent wavevectors together. The modes nearest Γ also stand for the longer waves that the mesh misses, so their shares, and those of the lowest frequencies, depend on the mesh.", "Tunnelling between branches is in the conductivity, and is left out of the shares of the heat and of the medians.", "The grains' walls are taken to scatter every phonon. The values by axis within one grain include tunnelling.", "Wavevectors q are in the reciprocal axes of the conventional cell.", "The remaining notes are on the crystal's structure and ground state.", "The gap in r²SCAN is typically 20 to 30% too narrow, by our tests."], "structure": {"cell": {"a": 4.298, "c": 7.257}, "sites": [["Sr", "1a", 0, 0, 0], ["Mg", "2d", "1/3", "2/3", 0.3713], ["P", "2d", "1/3", "2/3", 0.7344]], "relaxed_in": "r²SCAN", "starting_structure": "a calculated one, made by putting other elements into a structure from the Materials Project or the Crystallography Open Database and relaxing it with the learned potential PET-OMat"}, "values": {"conductivity_W_per_m_K": 7.4, "conductivity_by_axis_W_per_m_K": {"a": 8.0, "b": 8.0, "c": 6.3}, "isotopically_pure_conductivity_W_per_m_K": 7.6, "conductivity_in_100_nm_grains_W_per_m_K": 4.5, "conductivity_by_axis_within_one_100_nm_grain_W_per_m_K": {"a": 5.1, "b": 5.1, "c": 3.3}, "frequency_below_which_heat_is_carried_in_100_nm_grains_cm-1": {"50%": 94, "90%": 209}, "percent_of_heat_by_the_lowest_three_branches_in_100_nm_grains": 62, "lattice_thermal_diffusivity_mm2_per_s": 4.6, "isochoric_heat_capacity_MJ_per_m3_K": 1.61, "heat_carriers": {"median_free_path_nm": 51, "median_speed_km_per_s": 3.4, "median_lifetime_ps": 14, "percent_of_heat_capacity_that_carries_half_the_heat": 1.1}, "frequency_below_which_heat_is_carried_cm-1": {"50%": 67, "90%": 193}, "percent_of_heat_by_frequency_cm-1": {"0 to 25": 7, "25 to 50": 28, "50 to 75": 21, "75 to 100": 14, "100 to 125": 6, "125 to 150": 6, "150 to 175": 4, "175 to 200": 6, "200 to 225": 4, "over 225": 4}, "percent_of_heat_by_branch": {"1": 29, "2": 21, "3": 26, "4": 4, "5": 4, "6": 6, "7 to 15": 10}, "modes_that_carry_the_most_heat": [{"branch": 3, "at": "q = (1/17, 0, 0)", "equivalent_wavevectors": 6, "frequency_cm-1": 34, "speed_km_per_s": 6.3, "lifetime_ps": 60, "percent_of_heat": 4.7}, {"branch": 1, "at": "q = (1/17, 0, 0)", "equivalent_wavevectors": 6, "frequency_cm-1": 20, "speed_km_per_s": 3.7, "lifetime_ps": 120, "percent_of_heat": 3.3}, {"branch": 2, "at": "q = (1/17, 0, 1/9)", "equivalent_wavevectors": 6, "frequency_cm-1": 28, "speed_km_per_s": 3.8, "lifetime_ps": 120, "percent_of_heat": 2.9}, {"branch": 1, "at": "q = (1/17, 0, 1/9)", "equivalent_wavevectors": 6, "frequency_cm-1": 28, "speed_km_per_s": 3.7, "lifetime_ps": 120, "percent_of_heat": 2.9}, {"branch": 3, "at": "q = (0, 0, 1/9)", "equivalent_wavevectors": 2, "frequency_cm-1": 31, "speed_km_per_s": 6.0, "lifetime_ps": 98, "percent_of_heat": 2.6}, {"branch": 3, "at": "q = (0, 1/17, 1/9)", "equivalent_wavevectors": 6, "frequency_cm-1": 46, "speed_km_per_s": 6.1, "lifetime_ps": 38, "percent_of_heat": 2.5}, {"branch": 1, "at": "q = (0, 1/17, 1/9)", "equivalent_wavevectors": 6, "frequency_cm-1": 28, "speed_km_per_s": 3.7, "lifetime_ps": 90, "percent_of_heat": 2.2}, {"branch": 2, "at": "q = (1/17, 0, 0)", "equivalent_wavevectors": 6, "frequency_cm-1": 22, "speed_km_per_s": 4.1, "lifetime_ps": 59, "percent_of_heat": 2.0}], "heat_capacity_weighted_anharmonic_linewidth_percent_of_frequency": 1.1, "cubic_forces_at_classical_thermal_displacements_percent_of_harmonic": 17, "four_phonon_percent_of_heat_carrying_phonons_scattering": 4, "tunnelling_percent_of_conductivity": 1}, "ground_state": {"method": "r²SCAN", "program": "dft", "energy_above_hull_meV_per_atom": 0, "magnetic_order": "none"}, "notes_on_the_results": {"notes": ["The conductivity would be 4% higher without four-phonon scattering, and 2% lower in the relaxation-time approximation.", "Our own correction for the longest sound waves, which phono3py's mesh samples poorly, gives 11% of the conductivity.", "By the fitted force constants, the lowest optical mode at Γ is 129 cm⁻¹, moving the atoms mostly perpendicular to c, with 56% of its kinetic energy on Sr, 24% on Mg and 21% on P; and the lowest mode of the waves that double the cell, at A, is 78 cm⁻¹, moving the atoms mostly perpendicular to c, with 85% of its kinetic energy on Sr and 11% on P. A mode can be low because its atoms are heavy, so these shares needn't show which atom is held most loosely.", "A separate calculation of its harmonic spectrum, by frozen waves, found no imaginary mode at its own wavevectors."]}, "run_times": {"this_property": ["Drawing of randomly displaced supercells: 1 s on 4 vCPUs (Intel Xeon).", "r²SCAN single point, 112 runs: from 7 s (20 atoms, 2×2×2 k-mesh) to 23 s (30 atoms, 12 k-points) on 4 vCPUs (AMD EPYC), summing to 24 min.", "r²SCAN single point, 6 runs (30 atoms): from 7 s (16 k-points) to 14 s (3×3×3 k-mesh) on 16 vCPUs (AMD EPYC), summing to 66 s.", "r²SCAN DFPT permittivity and Born charges with their ground state (5 atoms, 196 k-points, further k-points of its own for the field's response): 20 s on 4 vCPUs (AMD EPYC).", "phono3py and FourPhonon, phonon Boltzmann transport with three-phonon scattering and randomly sampled four-phonon processes, after a fit of force constants to given forces (5 atoms, 2,601 three-phonon q-points): 3.5 min on 16 vCPUs (AMD EPYC).", "Together these used 2.9 vCPU-hours."]}}